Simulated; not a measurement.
{"property": "adsorption energy", "adsorbate": "Br2", "adsorbate_name": "bromine", "adsorbate_formula": "Br2", "surface": "bare C54-TiSi₂(001)", "series": ["Adsorption of the halogens on bare C54-TiSi₂(001), changing the halogen", "Adsorption of Br2 on bare silicides and aluminides, changing the compound"], "definition": "The energy of the slab with one adsorbate, less those of the relaxed clean slab and the free adsorbate, so that a negative one means binding. It has no zero-point, thermal or spin–orbit term.", "method": "Plane-wave PAW DFT, with a dipole correction and Gaussian smearing of 0.2 eV, extrapolated to none. r²SCAN+rVV10 relaxed the slabs at a cutoff of 570 eV with a shifted 2×2 mesh, and their energies are single points with a Γ-centred 3×3 mesh. rev-vdW-DF2, vdW-DF2, optB88-vdW and RPBE each relaxed the lowest structure and its references again, with no search of its own (so a looser form may be lower in it) and with the slab scaled to its own lattice, at 510 eV (570 for vdW-DF2 and optB88-vdW). The free adsorbate is in a box, at Γ with 0.01 eV of smearing. The DFT code's cutoffs are the middle of a smooth edge, and its single points have its search for lower electronic states. The slab's runs have no spin.", "slab": "The slab was cut from the bulk crystal, with 4 atomic layers. The lowest 2 are held at the bulk's places. Its cell has 32 Ti and 64 Si, and one adsorbate on one side, which is 0.64 per nm².", "search": "The learned potential PET-MAD with D3 and another learned potential proposed poses from 208 starts and 24 further moves. DFT took a few steps in 6 trials, and went on to relax 2. The search was for the whole molecule, and didn't look for its reactions, whose products may lie much lower. Starts were put in contact, so a barrier may lie between the gas and a structure here.", "known_errors": "This sort of face wasn't checked against measurements. On others r²SCAN+rVV10 mostly bound small adsorbates too strongly, with mean errors of 23% for atoms, radicals and CO on bare metals, 31% for other molecules there and 41% on bare conducting compounds. Against the RPA on its own structures, on Cu, Ru, Mo and TiN, r²SCAN+rVV10 bound molecules more strongly by 0.42 eV on average (44%, in 38 cases), and atoms and radicals by 0.45 eV (12%, in 17). rev-vdW-DF2 did so by 21% and 13%. In 70 random cases, two searches that were at least as thorough as this one differed by over 0.05 eV in five (by up to 1.2 eV, or about 50%), and in a sixth only one of them found a minimum with the molecule whole. So a lower structure is missed in a few per cent or more. In 25 cases, 1.3 to 2 times the area moved the energy by 0.02 eV on average (1%), and 0.19 at most. On ten metallic faces two more held layers moved CO's and O's energies by 0.06 eV on average (2%), and by 0.13 at most.", "notes": ["This four-layer slab takes a slight (2×1) distortion, which is calculated and not a measured one.", "The energies here count from a higher, metastable form."], "outcome": "No start stayed whole when DFT relaxed it, even one that began with no bond to the surface, so there is no value for the whole adsorbate. The rest is for the lowest product of those starts or of the same at other sites, which needn't be the lowest that there is.", "energy_of_that_product_eV": {"r²SCAN+rVV10": -5.36, "rev-vdW-DF2": -5.06, "vdW-DF2": null, "optB88-vdW": -5.13, "RPBE": -4.37}, "why_null": {"vdW-DF2": "The slab doesn't keep its form in that functional, where atoms of the clean one moved by up to 1.1 Å."}, "agreement": "The 4 functionals agree on the sign. They span 0.99 eV, or 18% of r²SCAN+rVV10's value.", "in_r²SCAN+rVV10": {"geometry": {"about": "A bond here is a distance within 0.4 Å of the sum of two covalent radii, or 0.3 Å with H.", "binding": "It is split into 2 × Br (bonded to the surface's Ti). Within the adsorbate 1 Br–Br bond opened.", "bonds_to_the_surface": {"adsorbate Br to surface Ti": {"ang": [2.42, 2.42], "bond_index_ICOBI": [0.8, 0.8]}}, "height_of_its_lowest_Br_over_the_outermost_Si_and_Ti_ang": 2.57, "largest_move_in_the_slab_but_for_H_ang": {"Si": 0.32}, "shortest_distance_to_its_periodic_images_ang": 8.51}, "rVV10's_term_within_the_whole_eV": -0.26, "bader_charges_e": {"net_on_the_adsorbate's_atoms": -1.19, "at_its_closest_bonds_before_and_after": {"adsorbate Br": [0.0, -0.6], "surface Ti": [1.23, 1.38]}}, "dipole_of_the_free_adsorbate_debye": 0.0, "work_function_clean_and_covered_eV": [3.84, 4.47], "d_band_centre_of_the_clean_site_from_the_fermi_level_eV": {"Ti": 0.96}, "structure": {"about": "In Å, from the slab's nearest atom, with z along the outward normal.", "cell_ang": [[12.547, 0.0, 0.0], [-1.763, 12.492, 0.0], [0.0, 0.0, 23.0]], "adsorbate": ["Br 0.12 0.01 2.42", "Br 4.31 1.60 2.42"], "nearest_atoms_of_the_slab": ["Ti 0.00 0.00 0.00", "Ti 4.43 1.61 0.00", "Si -0.86 2.52 -0.17", "Si 5.29 -0.91 -0.17", "Si 1.70 2.33 -0.21", "Si 2.72 -0.72 -0.21", "Si 3.53 4.31 -0.10", "Si 0.90 -2.70 -0.10", "Si 6.15 3.81 -0.20", "Si -1.72 -2.20 -0.20"]}}, "as_the_other_functionals_relaxed_it": {"rev-vdW-DF2": {"lattice_longer_by_percent": 0.6, "bond_from_its_Br_to_Ti_ang": 2.42}, "optB88-vdW": {"lattice_longer_by_percent": 1.0, "bond_from_its_Br_to_Ti_ang": 2.43}, "RPBE": {"lattice_longer_by_percent": 1.3, "bond_from_its_Br_to_Ti_ang": 2.45}}, "orbital_levels_from_the_vacuum_eV": {"about": "An empty level within 1.2 eV of the vacuum is left out.", "r²SCAN+rVV10": {"free_adsorbate": {"highest_filled": -7.11, "lowest_empty": -4.46}}}, "runs_below": "They are those on the slab with its adsorbate, and any that ran out of memory. The references' had like inputs, and are left out with their warnings. The first steps were stopped after six on purpose, which the DFT code can call a failure.", "run_times": ["relaxations with a learned potential, and not DFT (98 atoms): 24 s on one shared H100.", "search for poses with the learned potential PET-MAD-S 1.6.0 and D3 (98 atoms): 477 s on 16 vCPUs (Intel Xeon).", "r²SCAN+rVV10 first steps from several poses in the DFT code, 2 runs (98 atoms): 380 to 849 s each on 8 vCPUs (AMD EPYC, Intel Xeon).", "r²SCAN+rVV10 relaxation, 2 runs (98 atoms): 187 to 309 s each on 8 vCPUs (AMD EPYC, Intel Xeon).", "run in the DFT code that needed more memory, 2 runs: 343 to 457 s each on 8 vCPUs (AMD EPYC).", "r²SCAN+rVV10 single point (98 atoms): 771 s on 16 vCPUs (Intel Xeon).", "rev-vdW-DF2 relaxation (98 atoms): 151 s on 8 vCPUs (AMD EPYC).", "rev-vdW-DF2 single point (98 atoms): 89 s on 8 vCPUs (AMD EPYC).", "vdW-DF2 relaxation (98 atoms): 444 s on 8 vCPUs (AMD EPYC).", "vdW-DF2 single point (98 atoms): 119 s on 8 vCPUs (AMD EPYC).", "optB88-vdW relaxation (98 atoms): 263 s on 8 vCPUs (AMD EPYC).", "optB88-vdW single point (98 atoms): 85 s on 8 vCPUs (AMD EPYC).", "RPBE relaxation (98 atoms): 84 s on 8 vCPUs (AMD EPYC).", "RPBE single point (98 atoms): 84 s on 8 vCPUs (AMD EPYC)."]}